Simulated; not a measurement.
{"formula": "Ba5In4Te4S7", "space_group": "Imm2", "property": "relaxed structure and ground state", "method": {"name": "SCAN", "program": "VASP 6.6.1", "in_general": "The crystal is relaxed with density functional theory in VASP, a plane-wave PAW code, using SCAN, a meta-GGA functional, with spin. DFT starts from a learned potential's guess (PET-MAD or PET-OMat) where that lies near the starting structure, and from the starting structure too where the guess goes far. A few collinear magnetic orders are tried wherever a moment survives, and the relaxation keeps the starting symmetry unless such an order lowers it. All this is at 0 K, for perfectly ordered crystals, without zero-point energy, spin–orbit coupling, a Hubbard U or long-range dispersion forces. VASP gives the energies, forces and stresses, and our own optimiser moves the atoms and the cell, with the stress corrected for the finite cutoff.", "caveats": ["Spin–orbit coupling, which is left out, may narrow this gap. In our tests on 257 tellurides, pooled over methods from PBE and r²SCAN to hybrids and G₀W₀, it took 0.2 eV off the gap in the median, and up to 0.6."]}, "structure": {"cell": {"a": 4.401, "b": 39.41, "c": 7.411}, "sites": [["Ba", "2a", 0, 0, 0], ["Ba", "4d", 0, 0.1132, 0.1502], ["Ba", "4d", 0, 0.1839, 0.6492], ["In", "4d", 0, 0.3023, 0.6274], ["In", "4d", 0, 0.4461, 0.0088], ["Te", "4d", 0, 0.0889, 0.6493], ["Te", "4d", 0, 0.2401, 0.061], ["S", "2b", 0, 0.5, 0.1817], ["S", "4d", 0, 0.3415, 0.8808], ["S", "4d", 0, 0.3476, 0.3976], ["S", "4d", 0, 0.4478, 0.6757]], "relaxed_in": "SCAN", "starting_structure": "a measured one from the Crystallography Open Database", "before_relaxation": {"space_group": "Imm2", "cell": {"a": 4.376, "b": 39.11, "c": 7.345}, "sites": [["Ba", "2a", 0, 0, 0], ["Ba", "4d", 0, 0.1141, 0.1521], ["Ba", "4d", 0, 0.1851, 0.652], ["In", "4d", 0, 0.3017, 0.6329], ["In", "4d", 0, 0.4457, 0.0138], ["Te", "4d", 0, 0.0891, 0.6554], ["Te", "4d", 0, 0.2405, 0.0737], ["S", "2b", 0, 0.5, 0.1836], ["S", "4d", 0, 0.3414, 0.8857], ["S", "4d", 0, 0.3464, 0.3995], ["S", "4d", 0, 0.4477, 0.6741]]}}, "values": {"volume_Å3_per_atom": 32.13, "density_g_per_cm3": 4.86, "formation_energy_eV_per_atom": -1.532, "band_gap_eV": 1.59, "least_direct_gap_eV": 1.59, "magnetic_order": "none"}, "measured": ["Measured at an unlisted temperature: a = 4.376 Å, b = 39.110 Å and c = 7.345 Å (Tan et al., Dalton Transactions, 2015; COD 7034476). The relaxed volume is 2.2% larger. In the measured cell, the relaxed fractional coordinates put every atom within 0.07 Å of its measured place."], "notes_on_the_results": {"notes": ["Relaxed Ba₅In₄Te₄S₇: space group Imm2, 20 atoms in the primitive cell, 32.13 Å³ per atom, 4.86 g/cm³", "Neighbours: Ba1 has 6 S (2 at 3.23 and 4 at 3.28 Å) and 2 Te at 4.36 Å. Ba2 has 6 S (2 at 3.27, 2 at 3.28 and 2 at 3.31 Å) and 2 Te at 3.82 and 3.83 Å. Ba3 has 4 S at 3.13 Å and 4 Te (1 at 3.75 and 3 at 3.77 Å). In1 has 2 S at 2.43 and 2.47 Å (94° apart) and 2 Te at 2.80 Å [InS₂Te₂, with angles of 94, 103, 108 and 121°]. In2 has 2 S at 2.47 and 2.48 Å (120° apart) and 2 Te at 2.80 Å [InS₂Te₂ tetrahedron, angles 103 to 120°]. Te1 has 2 In at 2.80 Å (104° apart) and 4 Ba (3 at 3.75 to 3.83 and 1 at 4.36 Å). Te2 has 2 In at 2.80 Å (103° apart) and 3 Ba at 3.77 Å. S1 has 2 In at 2.48 Å (118° apart) and 2 Ba at 3.23 Å. S2, S3 and S4 have 1 In at 2.43 to 2.47 Å and 4 Ba at 3.13 to 3.31 Å. The shortest Ba–In distance is 3.99 Å.", "Formation energy: −1.532 eV per atom, from bcc Ba (space group Im-3m), tetragonal In (space group I4/mmm), trigonal Te (space group P3_121) and orthorhombic S₈ (space group Fddd).", "Magnetism: no moments survive from a start with parallel spins.", "Band gap (SCAN): 1.59 eV, direct, at Γ. The valence bands are as high at the zone-boundary point k = (0, 1, 0), to within 0.01 eV. Spin–orbit coupling, which is left out, may narrow this gap. In our tests on 257 tellurides, pooled over methods from PBE and r²SCAN to hybrids and G₀W₀, it took 0.2 eV off the gap in the median, and up to 0.6. Here k is in the reciprocal axes of the conventional cell."]}, "run_times": {"this_calculation": ["VASP, SCAN single point (20 atoms, 15 k-points, spin-polarised, light settings): 13 min on 4 vCPUs (AMD EPYC).", "VASP, SCAN single point (20 atoms, 48 k-points): 6.2 min on 16 vCPUs (AMD EPYC).", "The learned potential PET-OMat, finite-difference Hessian to precondition DFT's relaxation (20 atoms): 9 s on 4 vCPUs (Intel Xeon).", "VASP, SCAN relaxation (20 atoms, 15 k-points, 4 steps): 9.2 min on 16 vCPUs (AMD EPYC).", "VASP, SCAN single point with band energies (20 atoms, 15 k-points, bands at 46 k-points): 19 min on 16 vCPUs (Intel Xeon).", "Together these used 10 vCPU-hours."]}}